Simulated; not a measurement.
{"material": "monolayer MoSe₂ on HfTe₂", "family": "contacts to monolayer semiconductors", "design": {"channel": "MoSe2", "contact": "HfTe2", "face": null}, "system": "monolayer MoSe₂ on HfTe₂", "channel": "MoSe₂", "contact": "HfTe₂", "contact_structure": "1T", "contact_face": "(0001)", "method": "One unstrained sheet on a slab of the contact, relaxed in r²SCAN+rVV10 by our DFT code, with 0.1 eV of Gaussian smearing, from a structure that the learned potential PET-MAD had chosen and relaxed. The free sheet's HSE06 band edges, with spin–orbit shifts from r²SCAN in VASP, are placed by the electrostatic potential at the sheet's innermost atoms. The values are the cells' weighted mean.", "check_against_measurements": {"summary": "Against published spectra of 18 monolayers on clean conductors (such as those of Bruix et al.), hole barriers were 0.20 eV off (root mean square, and 0.64 at worst), and the change from one channel to another 0.13 eV off, while three monolayer transistors' electron barriers (Xing et al. and Liu et al.) were 0.16 to 0.63 eV under the calculated ones. The change from one contact to another is much less sure: in those spectra it was 0.23 eV off, no better than predicting no change (0.20), and in devices, mostly of thicker flakes that were calculated as one sheet, it was 0.34 eV off against 0.42, a gain that rests on one laboratory's series, with only 5 of 14 large calculated changes measured at half their size or more. One more measured contact gave no result, as its relaxation didn't settle. A later comparison, with one spectrum each of MoSSe, WSSe, PtTe₂, phosphorene, arsenene and PbI₂ (such as that of Sakano et al.), was worse: their hole barriers were 0.38 eV off (0.73 for phosphorene), and a change of channel 0.41 eV, against 0.73 for predicting none. Beyond those, only the dichalcogenides of Mo and W, PtSe₂, InSe and GaSe were compared. The other properties, the metallic compounds and most of the other contacts weren't.", "properties": {"electron barrier": {"bar": "missed, with an error of 0.23 eV in a change of contact in spectra, against 0.20 for predicting no change, though it met the bar in devices and, over all the spectra, for a change of channel", "least_change_taken_as_resolved": "0.45 eV"}, "hole barrier": {"bar": "missed, with an error of 0.23 eV in a change of contact in spectra, against 0.20 for predicting no change, though it met the bar in devices and, over all the spectra, for a change of channel", "least_change_taken_as_resolved": "0.45 eV"}}, "failed": {"a barrier's change between two contacts, against spectra": "an error in a change of 0.23 eV, against a bar of 0.40 and 0.20 for predicting no change, though it beat that against devices"}}, "limits": "This is an ideal, clean and static contact to an undoped sheet, unlike a metal that is evaporated straight onto one. The free sheet's edges are moved rigidly, which leaves out the contact's screening of the gap and the mixing of their states. Barriers read from transistors can be far lower. Only pure Fe, Co and Ni have spin, and no charge density wave is looked for, though a contact's free top layer can relax into one. The sheet can shift one thin slab's work function by up to about 0.3 eV.", "definitions": "The electron barrier is the sheet's conduction edge less the Fermi level, and the hole barrier the Fermi level less its valence edge. The spacing is between the two facing planes of atoms. The work of separation parts the two without letting either relax.", "free_sheet": {"structure": "2H", "lattice_A": [3.304, 3.304], "ionisation_energy_eV": 5.622, "electron_affinity_eV": 3.817}, "values": {"electron_barrier_eV": 1.043, "hole_barrier_eV": 0.762, "work_function_of_slab_underside_eV": 4.883, "vacuum_level_change_on_adding_sheet_eV": -0.019, "rigid_work_of_separation_J_per_m2": 0.266, "spacing_between_outer_planes_A": 3.592}, "cells": [{"contact_thickness": "2 layers", "contact_strains": [-0.0013, -0.0013], "area_A2": 122.88, "weight": 1, "values": {"electron_barrier_eV": 1.043, "hole_barrier_eV": 0.762, "work_function_of_slab_underside_eV": 4.883, "vacuum_level_change_on_adding_sheet_eV": -0.019, "rigid_work_of_separation_J_per_m2": 0.266, "spacing_between_outer_planes_A": 3.592}, "largest_force_eV_per_A": 0.008, "structure_from_learned_potential": {"cell_A": [[-3.304, 11.444, 0.0], [-8.259, -8.583, 0.0], [0.0, 0.0, 31.418]], "symbols": ["Mo", "Se", "Se", "Mo", "Se", "Se", "Mo", "Se", "Se", "Mo", "Se", "Se", "Mo", "Se", "Se", "Mo", "Se", "Se", "Mo", "Se", "Se", "Mo", "Se", "Se", "Mo", "Se", "Se", "Mo", "Se", "Se", "Mo", "Se", "Se", "Mo", "Se", "Se", "Mo", "Se", "Se", "Te", "Te", "Te", "Te", "Te", "Te", "Te", "Te", "Te", "Hf", "Hf", "Hf", "Hf", "Hf", "Hf", "Hf", "Hf", "Hf", "Te", "Te", "Te", "Te", "Te", "Te", "Te", "Te", "Te", "Te", "Te", "Te", "Te", "Te", "Te", "Te", "Te", "Te", "Hf", "Hf", "Hf", "Hf", "Hf", "Hf", "Hf", "Hf", "Hf", "Te", "Te", "Te", "Te", "Te", "Te", "Te", "Te", "Te"], "positions_A": [[-12.101, -1.204, 22.739], [-12.101, 0.703, 24.392], [-12.099, 0.703, 21.078], [-13.752, 1.658, 22.738], [-13.756, 3.56, 24.397], [-13.743, 3.568, 21.087], [-15.405, 4.516, 22.739], [-15.409, 6.42, 24.398], [-15.395, 6.422, 21.085], [-10.449, 1.657, 22.739], [-10.444, 3.559, 24.403], [-10.438, 3.574, 21.094], [-12.097, 4.514, 22.754], [-12.105, 6.418, 24.418], [-12.087, 6.425, 21.116], [-13.753, 7.374, 22.755], [-13.76, 9.286, 24.405], [-13.748, 9.274, 21.096], [-8.792, 4.521, 22.753], [-8.787, 6.424, 24.416], [-8.8, 6.438, 21.114], [-10.448, 7.38, 22.774], [-10.451, 9.295, 24.418], [-10.455, 9.279, 21.116], [-12.106, 10.24, 22.755], [-12.103, 12.154, 24.398], [-12.101, 12.14, 21.088], [-5.491, 4.519, 22.738], [-5.488, 6.424, 24.397], [-5.497, 6.43, 21.086], [-7.143, 7.385, 22.752], [-7.141, 9.293, 24.403], [-7.156, 9.292, 21.093], [-8.801, 10.244, 22.754], [-8.799, 12.154, 24.398], [-8.802, 12.144, 21.085], [-10.451, 13.104, 22.739], [-10.442, 15.008, 24.398], [-10.448, 15.017, 21.084], [-2.192, 7.654, 17.436], [-4.951, 4.785, 17.446], [-1.104, 3.838, 17.43], [-7.701, 1.916, 17.446], [-3.844, 0.968, 17.445], [-0.004, 0.011, 17.438], [-6.587, -1.894, 17.429], [-6.042, 8.591, 17.438], [-8.809, 5.723, 17.433], [-2.753, 5.421, 15.69], [-5.499, 2.549, 15.699], [-1.648, 1.601, 15.69], [-8.245, -0.313, 15.69], [-4.386, -1.266, 15.69], [-3.847, 9.226, 15.685], [-7.151, -4.128, 15.691], [-6.605, 6.359, 15.692], [-9.358, 3.492, 15.692], [-8.803, -2.533, 13.94], [-3.302, 3.193, 13.942], [-7.702, -6.351, 13.941], [-6.044, 0.33, 13.942], [-2.194, -0.622, 13.935], [-9.901, 1.277, 13.936], [-4.948, -3.488, 13.941], [-4.404, 7.004, 13.936], [-7.152, 4.137, 13.944], [-2.202, 7.63, 10.502], [-4.956, 4.768, 10.502], [-1.101, 3.815, 10.502], [-7.708, 1.907, 10.502], [-3.854, 0.954, 10.502], [0.0, 0.0, 10.502], [-6.607, -1.907, 10.502], [-6.057, 8.583, 10.502], [-8.81, 5.722, 10.502], [-2.753, 5.404, 8.754], [-5.506, 2.543, 8.754], [-1.652, 1.59, 8.754], [-8.259, -0.318, 8.754], [-4.405, -1.272, 8.754], [-3.854, 9.219, 8.754], [-7.158, -4.133, 8.754], [-6.607, 6.358, 8.754], [-9.36, 3.497, 8.754], [-8.81, -2.543, 7.0], [-3.304, 3.179, 7.0], [-7.708, -6.358, 7.0], [-6.057, 0.318, 7.0], [-2.202, -0.636, 7.0], [-9.911, 1.272, 7.0], [-4.956, -3.497, 7.0], [-4.405, 6.994, 7.0], [-7.158, 4.133, 7.0]]}, "structure_after_dft": {"cell_A": [[-3.304, 11.444, 0.0], [-8.259, -8.583, 0.0], [0.0, 0.0, 31.418]], "symbols": ["Mo", "Se", "Se", "Mo", "Se", "Se", "Mo", "Se", "Se", "Mo", "Se", "Se", "Mo", "Se", "Se", "Mo", "Se", "Se", "Mo", "Se", "Se", "Mo", "Se", "Se", "Mo", "Se", "Se", "Mo", "Se", "Se", "Mo", "Se", "Se", "Mo", "Se", "Se", "Mo", "Se", "Se", "Te", "Te", "Te", "Te", "Te", "Te", "Te", "Te", "Te", "Hf", "Hf", "Hf", "Hf", "Hf", "Hf", "Hf", "Hf", "Hf", "Te", "Te", "Te", "Te", "Te", "Te", "Te", "Te", "Te", "Te", "Te", "Te", "Te", "Te", "Te", "Te", "Te", "Te", "Hf", "Hf", "Hf", "Hf", "Hf", "Hf", "Hf", "Hf", "Hf", "Te", "Te", "Te", "Te", "Te", "Te", "Te", "Te", "Te"], "positions_A": [[-12.098, -1.203, 22.66], [-12.098, 0.706, 24.315], [-12.098, 0.705, 20.996], [-13.751, 1.659, 22.659], [-13.755, 3.562, 24.32], [-13.74, 3.567, 21.002], [-15.402, 4.516, 22.656], [-15.408, 6.42, 24.318], [-15.391, 6.423, 20.999], [-10.446, 1.66, 22.659], [-10.44, 3.562, 24.326], [-10.437, 3.577, 21.012], [-12.094, 4.516, 22.676], [-12.103, 6.419, 24.344], [-12.083, 6.426, 21.036], [-13.748, 7.374, 22.676], [-13.758, 9.287, 24.329], [-13.746, 9.274, 21.016], [-8.789, 4.526, 22.672], [-8.783, 6.427, 24.342], [-8.799, 6.444, 21.033], [-10.446, 7.382, 22.7], [-10.45, 9.298, 24.345], [-10.457, 9.279, 21.037], [-12.104, 10.241, 22.678], [-12.1, 12.158, 24.321], [-12.104, 12.14, 21.003], [-5.487, 4.522, 22.654], [-5.484, 6.425, 24.319], [-5.494, 6.435, 21.001], [-7.14, 7.387, 22.675], [-7.14, 9.296, 24.327], [-7.156, 9.293, 21.013], [-8.802, 10.245, 22.675], [-8.799, 12.158, 24.317], [-8.803, 12.143, 20.999], [-10.45, 13.106, 22.655], [-10.438, 15.01, 24.316], [-10.448, 15.02, 20.997], [-2.201, 7.644, 17.418], [-4.957, 4.775, 17.429], [-1.109, 3.825, 17.41], [-7.704, 1.908, 17.428], [-3.847, 0.959, 17.428], [-0.005, -0.003, 17.419], [-6.592, -1.9, 17.41], [-6.045, 8.582, 17.419], [-8.809, 5.712, 17.412], [-2.756, 5.415, 15.671], [-5.502, 2.548, 15.679], [-1.65, 1.594, 15.67], [-8.254, -0.312, 15.672], [-4.394, -1.266, 15.67], [-3.852, 9.223, 15.66], [-7.155, -4.129, 15.674], [-6.605, 6.36, 15.671], [-9.36, 3.493, 15.671], [-8.807, -2.539, 13.926], [-3.304, 3.185, 13.926], [-7.706, -6.355, 13.925], [-6.05, 0.325, 13.926], [-2.199, -0.628, 13.917], [-9.905, 1.273, 13.918], [-4.952, -3.493, 13.925], [-4.406, 6.996, 13.918], [-7.154, 4.132, 13.926], [-2.202, 7.63, 10.639], [-4.956, 4.768, 10.639], [-1.101, 3.815, 10.639], [-7.708, 1.907, 10.639], [-3.854, 0.954, 10.639], [0.0, 0.0, 10.639], [-6.607, -1.907, 10.639], [-6.057, 8.583, 10.639], [-8.81, 5.722, 10.639], [-2.753, 5.404, 8.894], [-5.506, 2.543, 8.894], [-1.652, 1.59, 8.894], [-8.259, -0.318, 8.894], [-4.405, -1.272, 8.894], [-3.854, 9.219, 8.894], [-7.158, -4.133, 8.894], [-6.607, 6.358, 8.894], [-9.36, 3.497, 8.894], [-8.81, -2.543, 7.143], [-3.304, 3.179, 7.143], [-7.708, -6.358, 7.143], [-6.057, 0.318, 7.143], [-2.202, -0.636, 7.143], [-9.911, 1.272, 7.143], [-4.956, -3.497, 7.143], [-4.405, 6.994, 7.143], [-7.158, 4.133, 7.143]]}}], "run_times": ["starting structure from the learned potential PET-MAD (93 atoms): 36 s on 16 vCPUs (AMD EPYC).", "r²SCAN+rVV10 relaxation in our DFT code (93 atoms): 2,965 s on 16 vCPUs (AMD EPYC).", "r²SCAN+rVV10 single point in our DFT code (93 atoms): 228 s on 60 vCPUs (AMD EPYC).", "r²SCAN+rVV10 single points on the whole and its two parts in our DFT code (93 atoms): 213 s on 16 vCPUs (AMD EPYC)."]}